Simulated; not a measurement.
{"material": "amorphous SiO₂/largely crystalline HfO₂ with an oxide layer of 75% Sr and 25% Lu", "family": "dipole layers between amorphous silica and largely crystalline hafnia", "design": {"dopant": "Sr", "codopant": "Lu", "share": 25}, "added_cations_1e14_per_cm2": {"Lu": 1.81, "Sr": 5.44}, "method": "Learned potentials made this structure. NEP89 quenched the two films, and PET-MAD relaxed them, and then, with every mass set to 25 u, melted the middle of the stack at 5000 K, held it at 3200 K for 4.5 ps, cooled it to 1400 K in 9 ps and then to 100 K, and relaxed it. r²SCAN at 500 eV (PAW, Γ point, dipole correction) then relaxed it for up to 12 steps, towards 0.12 eV/Å. Atoms tagged 0 stayed where the potentials put them, and those tagged 2 moved as one body. The undoped stacks' and crystalline oxides' values were calculated beforehand in the DFT code, with the same PAW files. A threshold shift is the vacuum step of a blank, which is the same stack with a layer of HfO₂, less this stack's.", "check_against_measurements": "This method missed its check: for six elements, differences between mean shifts were 0.32 V off, where 0.25 was allowed and predicting no change gives 0.44. That supports a large change's direction, and not its size. The other quantities are unchecked. No measured shift was compared for Lu. Measured with Sr alone, in other stacks: the most negative of five caps of unknown dose (Kirsch et al., Applied Physics Letters, 2008), whose shifts were 0.25 to 0.6 V in size (Sivasubramani et al., VLSI Symposium 2007).", "limits": "There is no silicon channel, gate metal or fixed charge, and the layer was put at the interface by hand. The potentials have no explicit long-range electrostatics. PET-MAD's energies favour large dipoles more than r²SCAN's do, so it probably exaggerates differences between layers. The slab's free faces can set its gap. The melt's height is fixed by an assumed volume for each oxide, which the added thickness mostly repeats.", "note": "This is one small glass. Its step scatters from glass to glass by 0.6 to 1.2 V, depending on the layer, so only the mean of many is a prediction. A state's shares are as the DFT code divides it among the atoms, and another division would give other shares.", "zero_of_the_shifts": "The blank only adds HfO₂ to HfO₂, which should shift nothing, yet its vacuum step lies 0.26 ± 0.05 V from that of the stack with no layer, for an unknown cause. So the zero of these shifts is unsure by about that much, and those from the blank were mostly more negative than the measured ones.", "threshold_shift_of_all_cells_V": {"mean": -1.041, "standard_error": 0.085, "cells": 128, "mean_from_the_stack_with_no_layer": -0.776}, "r2SCAN": {"vacuum_step_hafnia_less_silica_eV": 0.57, "slab_gap_eV": 3.529, "highest_filled_state_shares": {"O": 0.95, "Si": 0.0, "Hf": 0.05, "Sr": 0.0, "Lu": 0.0}, "lowest_empty_state_shares": {"O": 0.72, "Si": 0.22, "Hf": 0.01, "Sr": 0.05, "Lu": 0.01}, "threshold_shift_V": -1.952, "largest_force_left_eV_per_angstrom": 0.108, "dopants": {"Lu": {"effective_coordination_number": 6.24, "oxygen_bond_angstrom": 2.275, "share_of_its_oxygens_on_Si": 0.21, "share_of_its_oxygens_on_Hf": 0.79}, "Sr": {"effective_coordination_number": 5.05, "oxygen_bond_angstrom": 2.52, "share_of_its_oxygens_on_Si": 0.25, "share_of_its_oxygens_on_Hf": 0.75}}, "Si_O_Si_bridges": 46, "oxygens_on_one_Si": 4, "O_O_bonds": 0}, "structure_from_the_learned_potentials": {"cell_angstrom": [10.5, 10.5, 29.0], "elements": "O O O O O O O O Si O Si O O O Si O Si O O Si O Si O O Si Si Si O O O Si O O O Si O Si O O O Si O O O O O O O O Si Si Si Si O Si O O O O Si O O Si O Si O Si O O O Si Si Hf O O Hf Hf O O O O Hf O O O O O Hf O Hf O O O O Hf O O Hf O Hf O Hf O O O O O O Hf O O O O Hf Hf Hf O Hf O O Hf O O O Hf O Hf O O O Hf Hf O O Hf O Hf O O O Hf O Hf O Sr O O O Lu Sr Sr O Sr Sr O O Lu O Sr O O", "tags": "00101010110110110010100000011110010101010110100010100010111100111010101121212222121221211112112121121212221122221211212211212212212211211112121111111111111111111", "positions_angstrom": [[5.346, 7.885, 5.425], [6.791, 5.822, 5.826], [6.096, 0.209, 9.878], [0.037, 2.566, 6.641], [6.099, 6.342, 11.789], [3.437, 4.273, 8.06], [8.465, 5.143, 12.088], [1.665, 0.792, 5.673], [3.79, 9.474, 12.142], [7.561, 2.1, 10.414], [1.586, 2.216, 6.435], [7.219, 4.946, 9.8], [1.204, 9.793, 9.95], [2.336, 8.826, 7.171], [7.614, 0.735, 9.476], [1.847, 3.318, 10.01], [7.77, 0.373, 6.274], [4.191, 5.452, 5.801], [6.351, 3.762, 12.079], [1.474, 7.513, 7.648], [5.345, 1.56, 11.941], [8.383, 5.905, 6.095], [7.542, 0.557, 7.869], [5.347, 9.317, 7.621], [9.937, 8.491, 5.885], [5.214, 8.133, 8.736], [2.143, 9.734, 5.81], [0.366, 4.179, 11.977], [5.272, 8.793, 12.156], [3.816, 8.416, 9.498], [10.448, 10.47, 10.75], [5.153, 6.782, 7.82], [8.458, 3.424, 7.96], [2.316, 2.735, 12.63], [2.932, 2.97, 8.875], [3.646, 0.034, 10.878], [5.375, 6.476, 6.223], [7.926, 8.235, 11.859], [8.534, 5.994, 7.72], [2.603, 8.383, 11.717], [9.028, 3.075, 6.462], [9.44, 8.059, 14.076], [9.821, 5.027, 9.782], [8.937, 9.77, 5.974], [10.302, 6.866, 11.798], [9.098, 7.178, 5.348], [3.725, 9.862, 5.369], [1.899, 6.135, 6.868], [9.04, 0.034, 9.924], [8.52, 4.809, 8.83], [6.412, 7.9, 11.431], [2.922, 4.879, 6.629], [5.168, 9.394, 5.993], [10.449, 7.977, 7.339], [9.41, 8.129, 12.516], [0.84, 8.941, 5.106], [6.391, 8.028, 9.815], [0.348, 1.495, 11.298], [10.216, 9.529, 12.073], [1.281, 2.854, 11.443], [6.382, 10.398, 5.56], [2.355, 1.893, 7.821], [2.298, 8.544, 10.093], [4.235, 2.247, 9.57], [6.888, 2.214, 11.943], [8.192, 1.866, 5.765], [4.823, 1.04, 10.466], [2.261, 3.598, 5.837], [1.592, 7.329, 9.263], [8.988, 4.465, 5.61], [9.886, 5.356, 11.362], [6.99, 5.057, 11.405], [3.972, 2.421, 23.469], [7.234, 0.667, 20.091], [2.682, 4.174, 23.839], [2.333, 7.476, 16.819], [1.306, 4.172, 22.369], [0.184, 9.423, 22.073], [7.964, 5.916, 21.878], [7.958, 9.418, 21.878], [7.759, 1.585, 13.072], [3.968, 9.421, 23.47], [3.475, 3.905, 15.161], [5.437, 5.922, 22.071], [5.122, 7.671, 23.89], [1.274, 7.413, 20.28], [2.71, 9.421, 21.886], [5.328, 7.805, 18.119], [2.005, 0.345, 18.047], [10.468, 5.807, 19.346], [4.238, 6.842, 16.697], [7.928, 7.67, 23.831], [2.314, 1.398, 15.456], [1.431, 7.075, 15.172], [1.305, 7.674, 22.371], [8.42, 9.594, 17.661], [2.677, 0.671, 23.841], [1.598, 9.351, 19.524], [1.881, 5.87, 18.166], [3.974, 5.921, 23.467], [5.32, 9.768, 17.615], [6.557, 4.172, 22.364], [9.998, 0.355, 15.661], [10.369, 7.674, 23.894], [5.124, 4.171, 23.892], [2.68, 7.674, 23.842], [6.551, 3.978, 20.347], [1.682, 4.353, 20.204], [9.217, 9.421, 23.462], [2.714, 5.925, 21.886], [0.186, 2.423, 22.073], [5.433, 9.423, 22.074], [3.449, 2.726, 18.043], [9.218, 2.422, 23.463], [3.753, 0.271, 16.867], [10.232, 0.193, 17.591], [5.12, 0.672, 23.894], [2.077, 2.462, 19.459], [7.927, 0.674, 23.827], [10.367, 0.672, 23.891], [2.121, 3.094, 16.384], [9.087, 7.228, 19.52], [7.93, 4.174, 23.84], [6.566, 7.93, 19.989], [6.55, 0.673, 22.362], [7.96, 2.43, 21.879], [8.164, 9.3, 19.674], [0.189, 5.924, 22.078], [10.371, 4.17, 23.893], [1.637, 0.74, 20.362], [1.303, 0.672, 22.369], [9.218, 5.92, 23.465], [7.426, 3.827, 18.028], [9.776, 5.518, 17.501], [6.552, 7.673, 22.361], [3.395, 10.28, 13.438], [3.03, 6.175, 19.781], [3.015, 9.223, 16.025], [0.743, 2.752, 17.994], [2.712, 2.419, 21.887], [7.902, 2.639, 19.742], [5.434, 2.423, 22.073], [9.323, 3.588, 17.126], [0.761, 8.656, 17.651], [9.054, 7.513, 16.442], [8.928, 1.725, 18.098], [0.509, 3.826, 15.502], [10.106, 9.913, 19.585], [7.334, 5.797, 19.451], [1.862, 5.237, 13.864], [5.351, 4.599, 16.896], [3.307, 8.13, 18.961], [1.198, 9.474, 14.426], [9.826, 2.221, 14.022], [4.992, 1.342, 15.663], [6.884, 6.74, 17.474], [3.849, 1.868, 13.967], [9.314, 4.218, 19.805], [7.284, 0.867, 16.174], [4.86, 5.892, 19.167], [8.324, 3.044, 15.584]]}, "structure_after_r2SCAN": {"cell_angstrom": [10.5, 10.5, 29.0], "elements": "O O O O O O O O Si O Si O O O Si O Si O O Si O Si O O Si Si Si O O O Si O O O Si O Si O O O Si O O O O O O O O Si Si Si Si O Si O O O O Si O O Si O Si O Si O O O Si Si Hf O O Hf Hf O O O O Hf O O O O O Hf O Hf O O O O Hf O O Hf O Hf O Hf O O O O O O Hf O O O O Hf Hf Hf O Hf O O Hf O O O Hf O Hf O O O Hf Hf O O Hf O Hf O O O Hf O Hf O Sr O O O Lu Sr Sr O Sr Sr O O Lu O Sr O O", "tags": "00101010110110110010100000011110010101010110100010100010111100111010101121212222121221211112112121121212221122221211212211212212212211211112121111111111111111111", "positions_angstrom": [[5.346, 7.885, 5.425], [6.791, 5.822, 5.826], [6.114, 0.198, 9.87], [0.037, 2.566, 6.641], [6.13, 6.318, 11.789], [3.437, 4.273, 8.06], [8.52, 5.154, 12.067], [1.665, 0.792, 5.673], [3.828, 9.445, 12.121], [7.564, 2.123, 10.346], [1.586, 2.216, 6.435], [7.229, 4.942, 9.8], [1.209, 9.774, 9.936], [2.336, 8.826, 7.171], [7.628, 0.729, 9.476], [1.868, 3.307, 10.02], [7.77, 0.373, 6.274], [4.191, 5.452, 5.801], [6.424, 3.744, 12.096], [1.474, 7.513, 7.648], [5.412, 1.556, 11.931], [8.383, 5.905, 6.095], [7.542, 0.557, 7.869], [5.347, 9.317, 7.621], [9.937, 8.491, 5.885], [5.214, 8.133, 8.736], [2.143, 9.734, 5.81], [0.422, 4.162, 11.968], [5.308, 8.765, 12.132], [3.809, 8.403, 9.471], [10.455, 10.454, 10.754], [5.153, 6.782, 7.82], [8.458, 3.424, 7.96], [2.354, 2.634, 12.634], [2.932, 2.97, 8.875], [3.69, 0.022, 10.873], [5.375, 6.476, 6.223], [7.966, 8.199, 11.876], [8.534, 5.994, 7.72], [2.634, 8.359, 11.695], [9.028, 3.075, 6.462], [9.581, 7.94, 14.063], [9.836, 4.998, 9.763], [8.937, 9.77, 5.974], [10.35, 6.867, 11.715], [9.098, 7.178, 5.348], [3.725, 9.862, 5.369], [1.899, 6.135, 6.868], [9.052, 0.022, 9.912], [8.52, 4.809, 8.83], [6.455, 7.873, 11.429], [2.922, 4.879, 6.629], [5.168, 9.394, 5.993], [10.449, 7.977, 7.339], [9.474, 8.088, 12.51], [0.84, 8.941, 5.106], [6.403, 8.011, 9.806], [0.366, 1.477, 11.262], [10.232, 9.515, 12.071], [1.313, 2.818, 11.457], [6.382, 10.398, 5.56], [2.355, 1.893, 7.821], [2.3, 8.531, 10.09], [4.242, 2.239, 9.562], [6.966, 2.204, 11.912], [8.192, 1.866, 5.765], [4.854, 1.045, 10.469], [2.261, 3.598, 5.837], [1.6, 7.315, 9.253], [8.988, 4.465, 5.61], [9.947, 5.338, 11.347], [7.04, 5.044, 11.415], [4.332, 2.157, 23.526], [7.549, 0.408, 20.156], [3.043, 3.91, 23.896], [2.62, 7.261, 16.854], [1.667, 3.909, 22.426], [0.544, 9.159, 22.13], [8.324, 5.652, 21.936], [8.319, 9.154, 21.935], [7.92, 1.559, 12.948], [4.329, 9.157, 23.527], [3.648, 3.719, 15.173], [5.798, 5.658, 22.129], [5.483, 7.407, 23.948], [1.603, 7.144, 20.322], [3.071, 9.157, 21.944], [5.617, 7.61, 18.173], [2.256, 0.114, 18.089], [10.78, 5.555, 19.382], [4.538, 6.672, 16.713], [8.289, 7.406, 23.888], [2.509, 1.236, 15.512], [1.638, 6.871, 15.237], [1.666, 7.41, 22.428], [8.709, 9.366, 17.76], [3.038, 0.407, 23.898], [1.901, 9.093, 19.576], [2.203, 5.623, 18.181], [4.334, 5.657, 23.524], [5.549, 9.59, 17.628], [6.918, 3.909, 22.421], [10.234, 0.101, 15.739], [10.729, 7.41, 23.952], [5.485, 3.908, 23.949], [3.041, 7.41, 23.9], [6.872, 3.74, 20.402], [2.024, 4.096, 20.23], [9.577, 9.157, 23.519], [3.074, 5.661, 21.943], [0.547, 2.16, 22.13], [5.793, 9.159, 22.131], [3.713, 2.446, 18.033], [9.579, 2.158, 23.52], [3.974, 0.083, 16.869], [10.511, -0.014, 17.67], [5.48, 0.408, 23.951], [2.384, 2.191, 19.501], [8.287, 0.41, 23.884], [10.728, 0.408, 23.948], [2.317, 2.922, 16.454], [9.399, 6.982, 19.572], [8.29, 3.911, 23.897], [6.868, 7.7, 20.019], [6.91, 0.409, 22.419], [8.321, 2.166, 21.936], [8.498, 9.037, 19.772], [0.55, 5.66, 22.135], [10.732, 3.907, 23.95], [2.008, 0.469, 20.412], [1.664, 0.409, 22.426], [9.579, 5.656, 23.522], [7.692, 3.63, 18.083], [10.058, 5.286, 17.544], [6.913, 7.409, 22.418], [3.442, 10.212, 13.431], [3.338, 5.908, 19.83], [3.249, 9.026, 16.026], [1.0, 2.49, 18.054], [3.072, 2.155, 21.944], [8.198, 2.395, 19.818], [5.795, 2.159, 22.131], [9.544, 3.352, 17.19], [1.052, 8.409, 17.704], [9.343, 7.315, 16.518], [9.186, 1.5, 18.16], [0.697, 3.593, 15.536], [10.425, 9.702, 19.645], [7.621, 5.565, 19.485], [1.97, 5.016, 13.933], [5.624, 4.432, 16.924], [3.606, 7.89, 18.988], [1.386, 9.248, 14.496], [9.978, 1.926, 14.101], [5.205, 1.11, 15.606], [7.17, 6.541, 17.505], [3.989, 1.772, 14.019], [9.633, 3.961, 19.817], [7.451, 0.585, 16.404], [5.167, 5.675, 19.184], [8.526, 2.736, 15.673]]}, "run_times": ["melt and quench of 2 cells with the learned potential PET-MAD, 64 runs (161 atoms): 2,335 to 5,266 s each on 4 vCPUs (AMD EPYC, Intel Xeon).", "r²SCAN relaxation, 128 runs (161 atoms): 110 to 1,275 s each on 16 vCPUs (AMD EPYC, Intel Xeon).", "HSE06 single point, 4 runs (161 atoms): 382 to 676 s each on 16 vCPUs (AMD EPYC)."]}